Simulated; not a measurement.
{"material": "Nb(110) on Pb-ended PbTiO₃(100) (tetragonal perovskite structure)", "family": "metal films on ceramics with which they would react", "design": {"metal": "Nb(110)", "substrate": "PbTiO3(100):Pb"}, "interface": "Nb(110) on Pb-ended PbTiO₃(100) (tetragonal perovskite structure)", "metal_structure": "bcc", "model": "A clean film on a clean face, at 0 K. It is strained to a common cell with at least six of its atoms to a layer, and never to a smaller one or a multiple of that, even where the two lattices match, so it usually meets the face at many different sites. The work of adhesion is the work to part them, or twice the metal's surface energy if that is less. The contact angle follows from it by the Young–Dupré equation.", "method": "r²SCAN+rVV10 with PAW at 450 eV, in the DFT code. The learned potential PET-MAD searched for the face's reconstruction and the film's placing, and DFT relaxed the lowest that it found, with the ceramic's lower half held and the film's outer layers rigid. There is no dipole correction. Each material's crystal and surface energy, and an insulator's band edges, were calculated once beforehand, and aren't among this design's timed runs.", "check_against_measurements": {"summary": "This method failed its check. On 45 pairs that would react, changes in the work of adhesion were 1.3 J/m² from those of liquid drops, mostly read at second hand, where 0.45 was allowed and predicting none gives 0.94. Under half of the large changes had the right sign. The drops' works were divided by 0.78, for temperature. A real drop lies on the products of its reaction, while this film lies on the unreacted crystal. The angle was not scored, and the height and any barrier are unchecked.", "properties": {}}, "known_limit": "The work to part is the strained film's, while the metal's surface energy is the unstrained one. The contact angle, the cap on the work of adhesion and any interface energy therefore mix the two, and may be biased where the strain changes the film's area by over 5%, as it does in this cell. The size of that bias wasn't calculated.", "warnings": ["This face's ending names its highest atoms, or an ionic crystal's highest cation, which needn't make up its whole outer plane.", "A barrier below about 1 eV may be no barrier at all, since r²SCAN's Fermi level stops near its own conduction edge, which lies up to 0.8 eV below HSE06's.", "There is no Hubbard U, and no spin unless the metal is a magnet, so electrons that pass to the oxide's cations are poorly described.", "There is no spin–orbit coupling, which weakens the bonds of metallic bismuth, and lowers the conduction edge of a compound of lead or bismuth."], "work_of_adhesion_J_per_m2": 1.42, "work_to_part_J_per_m2": 1.42, "work_to_part_before_sides_relax_J_per_m2": 2.8, "work_to_part_by_PET_MAD_J_per_m2": 0.99, "contact_angle_degrees": 115, "metal_surface_energy_J_per_m2": 2.48, "ceramic_surface_energy_mean_of_both_faces_J_per_m2": 1.07, "first_layer_above_highest_ceramic_atom_angstrom": 2.32, "first_layer_to_nearest_ceramic_atom": {"Nb–Ti": {"least_angstrom": 4.03, "mean_angstrom": 4.67}, "Nb–O": {"least_angstrom": 2.01, "mean_angstrom": 2.9}, "Nb–Pb": {"least_angstrom": 2.87, "mean_angstrom": 3.09}}, "in_the_top_angstrom_of_a_cell_of_the_bare_face": "1 Pb and 1 O", "area_angstrom2": 65.3, "film_principal_strains": [-0.0154, -0.0401], "angle_as_laid_between_film_shortest_in_plane_bond_and_face_shortest_repeat_degrees": 19.9, "k_mesh": [3, 3, 1], "electron_barrier_with_HSE06_edges_eV": 0.65, "ceramic_HSE06_gap_on_its_mesh_eV": 2.93, "barrier_range_over_the_middle_atoms_eV": 0.23, "barrier_definition": "The bulk's HSE06 conduction edge, lined up on the electrostatic potential at the slab's middle atoms, less the slab's r²SCAN+rVV10 Fermi level. The range is the span of those atoms' line-ups. That span is between single sites of a thin, relaxed slab, and isn't the mean's error. In 173 test designs the innermost atoms alone moved the mean by at most about 0.25 eV.", "bulk_HSE06_and_r2SCAN_edges_seconds_on_16_CPUs": 9, "crystals": ["PbTiO₃ is indexed in P4mm, with a = 3.874 Å, c = 4.215 Å, as DFT relaxed it. It started from the Crystallography Open Database's entry 2107521, which PET-MAD relaxed first."], "structure_relaxed_by_PET_MAD": {"cell_angstrom": [[7.749, 0.0, 0.0], [0.0, 8.43, 0.0], [0.0, 0.0, 30.497]], "elements": ["Ti", "Ti", "Ti", "Ti", "O", "O", "O", "O", "O", "O", "O", "O", "Pb", "Pb", "Pb", "Pb", "O", "O", "O", "O", "Ti", "Ti", "Ti", "Ti", "O", "O", "O", "O", "O", "O", "O", "O", "Pb", "Pb", "Pb", "Pb", "O", "O", "O", "O", "Ti", "Ti", "Ti", "Ti", "O", "O", "O", "O", "O", "O", "O", "O", "Pb", "Pb", "Pb", "Pb", "O", "O", "O", "O", "Nb", "Nb", "Nb", "Nb", "Nb", "Nb", "Nb", "Nb", "Nb", "Nb", "Nb", "Nb", "Nb", "Nb", "Nb", "Nb", "Nb", "Nb", "Nb", "Nb", "Nb", "Nb", "Nb", "Nb", "Nb", "Nb", "Nb", "Nb", "Nb", "Nb", "Nb", "Nb", "Nb", "Nb", "Nb", "Nb"], "positions_angstrom": [[1.937, 1.942, 5.698], [1.937, 6.157, 5.698], [5.811, 1.942, 5.698], [5.811, 6.157, 5.698], [1.937, 3.693, 5.649], [1.937, 7.908, 5.649], [5.811, 3.693, 5.649], [5.811, 7.908, 5.649], [7.748, 1.622, 5.5], [7.748, 5.837, 5.5], [3.874, 1.622, 5.5], [3.874, 5.837, 5.5], [0.0, 8.373, 7.38], [0.0, 4.158, 7.38], [3.874, 8.373, 7.38], [3.874, 4.158, 7.38], [1.937, 1.634, 7.504], [1.937, 5.849, 7.504], [5.811, 1.634, 7.504], [5.811, 5.849, 7.504], [1.937, 1.966, 9.474], [1.937, 6.181, 9.474], [5.812, 1.966, 9.474], [5.812, 6.181, 9.474], [1.937, 3.73, 9.474], [1.937, 7.945, 9.474], [5.812, 3.73, 9.474], [5.812, 7.945, 9.474], [0.0, 1.606, 9.474], [0.0, 5.821, 9.474], [3.874, 1.606, 9.474], [3.874, 5.821, 9.474], [0.024, -0.001, 11.314], [-0.048, 4.247, 11.344], [3.843, -0.029, 11.319], [3.938, 4.21, 11.334], [1.983, 1.577, 11.407], [1.986, 5.848, 11.432], [5.763, 1.617, 11.394], [5.769, 5.823, 11.427], [1.939, 2.027, 13.323], [1.963, 6.007, 13.376], [5.806, 1.832, 13.327], [5.81, 6.276, 13.409], [1.921, 3.788, 13.215], [2.048, 7.794, 13.457], [5.78, 3.62, 13.367], [5.765, 8.028, 13.214], [0.03, 1.571, 13.228], [-0.029, 5.839, 13.323], [3.835, 1.611, 13.485], [3.931, 5.759, 13.566], [7.925, -0.195, 15.048], [7.584, 4.0, 15.069], [3.842, -0.073, 15.322], [3.907, 4.042, 15.309], [1.658, 1.98, 15.324], [1.779, 5.485, 15.416], [6.077, 1.469, 15.336], [6.015, 6.411, 15.404], [11.691, 11.567, 18.051], [9.183, 10.557, 17.298], [14.077, 9.787, 17.317], [11.629, 14.396, 18.022], [9.22, 13.571, 17.43], [14.352, 12.511, 17.939], [11.58, 8.774, 18.128], [8.922, 16.26, 17.936], [14.069, 15.197, 17.388], [12.975, 10.631, 20.264], [10.305, 9.708, 20.267], [7.719, 8.778, 20.126], [12.97, 13.444, 20.268], [10.343, 12.511, 20.224], [7.814, 11.553, 20.128], [12.95, 16.242, 20.245], [10.318, 15.304, 20.28], [7.767, 14.382, 20.156], [11.647, 11.566, 22.666], [9.064, 10.63, 22.666], [14.23, 9.693, 22.666], [11.647, 14.376, 22.666], [9.064, 13.44, 22.666], [14.23, 12.503, 22.666], [11.647, 8.756, 22.666], [9.064, 16.25, 22.666], [14.23, 15.313, 22.666], [12.938, 10.63, 24.997], [10.355, 9.693, 24.997], [7.772, 8.757, 24.997], [12.938, 13.44, 24.997], [10.355, 12.503, 24.997], [7.772, 11.566, 24.997], [12.938, 16.25, 24.997], [10.355, 15.313, 24.997], [7.772, 14.376, 24.997]]}, "structure_relaxed_by_DFT": {"cell_angstrom": [[7.749, 0.0, 0.0], [0.0, 8.43, 0.0], [0.0, 0.0, 30.497]], "elements": ["Ti", "Ti", "Ti", "Ti", "O", "O", "O", "O", "O", "O", "O", "O", "Pb", "Pb", "Pb", "Pb", "O", "O", "O", "O", "Ti", "Ti", "Ti", "Ti", "O", "O", "O", "O", "O", "O", "O", "O", "Pb", "Pb", "Pb", "Pb", "O", "O", "O", "O", "Ti", "Ti", "Ti", "Ti", "O", "O", "O", "O", "O", "O", "O", "O", "Pb", "Pb", "Pb", "Pb", "O", "O", "O", "O", "Nb", "Nb", "Nb", "Nb", "Nb", "Nb", "Nb", "Nb", "Nb", "Nb", "Nb", "Nb", "Nb", "Nb", "Nb", "Nb", "Nb", "Nb", "Nb", "Nb", "Nb", "Nb", "Nb", "Nb", "Nb", "Nb", "Nb", "Nb", "Nb", "Nb", "Nb", "Nb", "Nb", "Nb", "Nb", "Nb"], "positions_angstrom": [[1.937, 1.942, 5.698], [1.937, 6.157, 5.698], [5.811, 1.942, 5.698], [5.811, 6.157, 5.698], [1.937, 3.693, 5.649], [1.937, 7.908, 5.649], [5.811, 3.693, 5.649], [5.811, 7.908, 5.649], [7.748, 1.622, 5.5], [7.748, 5.837, 5.5], [3.874, 1.622, 5.5], [3.874, 5.837, 5.5], [0.0, 8.373, 7.38], [0.0, 4.158, 7.38], [3.874, 8.373, 7.38], [3.874, 4.158, 7.38], [1.937, 1.634, 7.504], [1.937, 5.849, 7.504], [5.811, 1.634, 7.504], [5.811, 5.849, 7.504], [1.937, 1.966, 9.474], [1.937, 6.181, 9.474], [5.812, 1.966, 9.474], [5.812, 6.181, 9.474], [1.937, 3.73, 9.474], [1.937, 7.945, 9.474], [5.812, 3.73, 9.474], [5.812, 7.945, 9.474], [0.0, 1.606, 9.474], [0.0, 5.821, 9.474], [3.874, 1.606, 9.474], [3.874, 5.821, 9.474], [0.014, -0.012, 11.334], [-0.046, 4.235, 11.368], [3.836, -0.033, 11.343], [3.932, 4.208, 11.36], [1.989, 1.579, 11.392], [1.998, 5.868, 11.415], [5.75, 1.627, 11.376], [5.776, 5.839, 11.414], [1.917, 2.044, 13.301], [1.952, 6.004, 13.358], [5.802, 1.852, 13.298], [5.819, 6.288, 13.387], [1.933, 3.804, 13.142], [2.059, 7.803, 13.473], [5.771, 3.64, 13.336], [5.771, 8.045, 13.158], [0.02, 1.626, 13.152], [-0.011, 5.882, 13.292], [3.827, 1.636, 13.457], [3.941, 5.802, 13.535], [7.908, -0.19, 15.053], [7.588, 3.97, 15.097], [3.874, -0.189, 15.216], [3.864, 3.981, 15.268], [1.599, 2.08, 15.303], [1.793, 5.44, 15.372], [6.099, 1.455, 15.299], [6.014, 6.49, 15.38], [11.663, 11.572, 18.025], [9.168, 10.587, 17.303], [14.075, 9.8, 17.304], [11.654, 14.396, 17.963], [9.213, 13.585, 17.414], [14.357, 12.482, 17.942], [11.6, 8.76, 18.038], [8.933, 16.307, 17.903], [14.103, 15.212, 17.384], [12.974, 10.667, 20.197], [10.295, 9.688, 20.199], [7.726, 8.799, 20.098], [12.968, 13.477, 20.22], [10.35, 12.514, 20.187], [7.8, 11.55, 20.117], [12.929, 16.267, 20.194], [10.304, 15.307, 20.221], [7.764, 14.395, 20.096], [11.638, 11.581, 22.579], [9.055, 10.645, 22.579], [14.221, 9.708, 22.579], [11.638, 14.391, 22.579], [9.055, 13.454, 22.579], [14.221, 12.518, 22.579], [11.638, 8.771, 22.579], [9.055, 16.265, 22.579], [14.221, 15.328, 22.579], [12.929, 10.645, 24.909], [10.346, 9.708, 24.909], [7.763, 8.771, 24.909], [12.929, 13.455, 24.909], [10.346, 12.518, 24.909], [7.763, 11.581, 24.909], [12.929, 16.265, 24.909], [10.346, 15.328, 24.909], [7.763, 14.391, 24.909]]}, "notes_on_the_results": {"warnings": ["By PET-MAD's energies of known phases, these two would react, by 0.30 eV an atom. This is their contact before any new phase has grown."]}, "run_times": ["search of a film's placings with PET-MAD (96 atoms): 73 s on 16 vCPUs (Intel Xeon).", "r²SCAN+rVV10 relaxation of a slab, 5 runs (36 to 96 atoms): 37 to 408 s each on 16 vCPUs (AMD EPYC, Intel Xeon).", "r²SCAN+rVV10 levels of a slab (96 atoms): 53 s on 16 vCPUs (AMD EPYC)."]}